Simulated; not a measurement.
{"formula": "GeTa2O6", "space_group": "Cc", "property": "vacancy", "of": {"defect": "O vacancy", "site": ["O", "4a", 0.0618, 0.0775, 0.2991], "charge": 0}, "method": {"name": "r²SCAN supercell, relaxed in a fixed cell", "program": "dft", "known_error": "In 25 pure metals the vacancy's energy was 0.3 eV from the measured one on average and up to 1.1 eV off, and O's in twelve oxides 0.8 eV and up to 1.9; no alloy or metallic compound was checked, and of magnetic compounds only two oxides, whose O vacancies were 0.3 and 0.9 eV too high."}, "notes": ["It is in a supercell of 72 atoms that repeats every 10.4 Å.", "In the compound the chemical potential of O is at most its element's, and wherever it is lower, the vacancy costs less by as much.", "Only the neutral defect was calculated, though in a crystal with a gap a charged one may cost less.", "An element's sites are numbered in the order in which the structure lists them.", "The values leave out spin–orbit coupling.", "The remaining notes are on the crystal's structure and ground state.", "The gap in r²SCAN is typically 20 to 30% too narrow, by our tests."], "structure": {"cell": {"a": 16.9, "b": 4.856, "c": 5.547, "beta": 90.03}, "sites": [["Ge", "4a", 0, 0.1912, 0], ["Ta", "4a", 0.1637, 0.2474, 0.3718], ["Ta", "4a", 0.3268, 0.2544, 0.0341], ["O", "4a", 0.0618, 0.0775, 0.2991], ["O", "4a", 0.1348, 0.4578, 0.6354], ["O", "4a", 0.2103, 0.0627, 0.0495], ["O", "4a", 0.2738, 0.436, 0.3448], ["O", "4a", 0.3502, 0.044, 0.7607], ["O", "4a", 0.4235, 0.4244, 0.0804]], "relaxed_in": "r²SCAN", "starting_structure": "a guess, made by putting other elements into another crystal's structure, and relaxing or resizing it with learned potentials"}, "values": {"formation_energy_with_its_atom_put_in_its_element_eV": 5.45, "the_same_with_no_atom_moved_eV": 5.72, "element_as": "O₂ molecules", "change_of_net_moment_muB": 0.0}, "ground_state": {"method": "r²SCAN", "program": "dft", "energy_above_hull_meV_per_atom": 18, "magnetic_order": "none"}, "notes_on_the_results": {"notes": ["Of the sites that DFT relaxed, the cheapest is O1.", "Relaxing moves the nearest atoms: 1 Ta by 0.10 Å outwards; 2 Ge by 0.23 Å inwards on average.", "The crystal's gap in r²SCAN is 2.66 eV, and the vacancy leaves 2.0 electrons in it, about 1.4 eV above the valence band.", "A learned potential (PET-OMat) gave DFT its first guesses, and found no other low minimum by pushing the atoms around this vacancy. Also relaxed: O6 from a pushed guess, 0.06 eV higher (its largest move is Ge's 0.80 Å, its shortest new contact is Ge–O at 2.03 Å and its highest filled level lies about 1.4 eV above the valence band); O6 from its first guess, 0.22 eV higher (its largest move is Ge's 0.60 Å, its shortest new contact is Ge–O at 2.22 Å and its highest filled level lies about 1.5 eV above the valence band); O5, 1.07 eV higher (its largest move is O's 0.31 Å and its highest filled level lies about 1.2 eV above the valence band); O2, 1.16 eV higher; O4, 1.30 eV higher; O3, 1.45 eV higher."]}, "run_times": {"this_property": ["The learned potential PET-OMat, relaxations of a supercell with a vacancy (71 atoms, 6 defect positions): 89 s on 16 vCPUs (AMD EPYC).", "r²SCAN relaxation in a fixed cell, 10 runs (8 k-points): from 24 s (72 atoms, 5 steps) to 62 s (71 atoms, 14 steps) on 16 vCPUs (AMD EPYC), summing to 7.2 min.", "r²SCAN single point, 26 runs (71 atoms): from 17 s (8 k-points) to 57 s (8 k-points, spin-polarised) on 16 vCPUs (AMD EPYC), summing to 16 min.", "r²SCAN single point, 2 runs (18 atoms): 12 s (32 k-points) and 29 s (108 k-points) on 4 vCPUs (AMD EPYC).", "Together these used 6.6 vCPU-hours.", "Its runs, timed or not, include those on the perfect crystal, but not any shared ones behind its element's energy."]}}